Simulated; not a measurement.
{"series": "Core levels of the compounds MMe4, as free molecules", "what_changes": "the central atom M", "about": "These values are gathered from the members' own records, and the series may have further members that aren't given here. A pair of members is compared in the methods that have both. The methods disagree on it if two put it in opposite orders, each by more than any stated margin, and it's otherwise too close to tell if one is within that margin. Signs are counted likewise. A percentage is null where the mean size is within the margin. Agreement between methods doesn't show that they're right.", "quantities": [{"quantity": "C 1s binding energy from the vacuum level, in eV", "methods_and_checks": ["Plane-wave PAW DFT in VASP 6.6.1, as the difference of total energies with and without a core hole, corrected on a surface for the hole's periodic images. Each functional takes the same structure, which r²SCAN+rVV10 in our DFT code relaxed, mostly from a learned potential's proposal. Each element's binding energies are tied to one measured line, so the functionals' agreement on their size shows little, and it's their changes between members that test them. The runs have a frozen core, and on our test molecules r²SCAN's 2p shifts of Al, Si, P and S were on average 6 to 7% larger than all-electron PySCF's, by up to 0.6 eV, and some metals' were off by as large a share or more. A small shift whose initial- and final-state parts nearly cancel can be off by a larger one. A member with unlike atoms of an element gives the sort that its note names. Unless the quantity names an element, that atom can be of another element from one member to the next, as the one that binds comes first. Outside metals each face has its own zero, its vacuum level, so a change of binding energy between faces includes that of their potentials, and spectra wouldn't show it as it stands. Members can differ in their site and coverage, and their own records have the known errors."], "members": [{"member": "SiMe4", "note": "1s of C bonded to 3 H and Si", "r²SCAN": 289.74, "HSE06": 289.75, "RPBE": 289.72, "PBEsol": 289.8}, {"member": "GeMe4", "note": "1s of C bonded to 3 H and Ge", "r²SCAN": 289.75, "HSE06": 289.77, "RPBE": 289.73, "PBEsol": 289.82}, {"member": "SnMe4", "note": "1s of C bonded to 3 H and Sn", "r²SCAN": 289.58, "HSE06": 289.61, "RPBE": 289.55, "PBEsol": 289.67}], "agreement": {"margin": 0.1, "all methods": {"on_each_member's_sign": {"agree": 3, "disagree": 0}, "on_each_pair's_order": {"agree": 2, "disagree": 0, "too_close_to_tell": 1}}, "HSE06 against r²SCAN": {"on_each_member's_sign": {"agree": 3, "disagree": 0}, "on_each_pair's_order": {"agree": 2, "disagree": 0, "too_close_to_tell": 1}, "mean_difference": 0.02, "mean_absolute_difference_as_percent_of_the_mean_size": 0.0, "mean_absolute_difference_in_changes_between_members_as_percent_of_their_mean_size": 11.8}, "RPBE against r²SCAN": {"on_each_member's_sign": {"agree": 3, "disagree": 0}, "on_each_pair's_order": {"agree": 2, "disagree": 0, "too_close_to_tell": 1}, "mean_difference": -0.0233, "mean_absolute_difference_as_percent_of_the_mean_size": 0.0, "mean_absolute_difference_in_changes_between_members_as_percent_of_their_mean_size": 5.9}, "PBEsol against r²SCAN": {"on_each_member's_sign": {"agree": 3, "disagree": 0}, "on_each_pair's_order": {"agree": 2, "disagree": 0, "too_close_to_tell": 1}, "mean_difference": 0.0733, "mean_absolute_difference_as_percent_of_the_mean_size": 0.0, "mean_absolute_difference_in_changes_between_members_as_percent_of_their_mean_size": 17.6}}}]}